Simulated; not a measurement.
{"formula": "KAuS3", "space_group": "C2/c", "property": "spin–orbit splittings at the band edges", "method": {"name": "r²SCAN with spin–orbit coupling", "program": "dft", "known_error": "In our tests on 11 semiconductors with no atom heavier than tellurium, r²SCAN's split-off energies were typically 5% under the measured ones (in Carrier and Wei, arXiv:cond-mat/0403409), while its gaps are usually too narrow, and its spin splittings have had only one test against measurement (Sakano et al., arXiv:1205.3005)."}, "notes": ["The bands, and so the gap, were made self-consistent with spin–orbit coupling, with no atom moved.", "The crystal has an inversion, which with time reversal keeps every level twofold, so no band's spins are split.", "Coordinates of k are in the reciprocal axes of the conventional cell.", "The remaining notes are on the crystal's structure and ground state.", "The gap in r²SCAN+rVV10 is typically 20 to 30% too narrow, by our tests."], "structure": {"cell": {"a": 6.323, "b": 11.765, "c": 7.093, "beta": 103.5}, "sites": [["K", "4e", 0, 0.1504, 0.25], ["Au", "4e", 0, 0.4269, 0.25], ["S", "4e", 0, 0.8087, 0.25], ["S", "8f", 0.2356, 0.0849, 0.9223]], "relaxed_in": "r²SCAN+rVV10", "starting_structure": "a calculated one, made by putting other elements into a structure from the Materials Project or the Crystallography Open Database and relaxing it with the learned potential PET-OMat"}, "values": {"r²SCAN_gap_without_the_coupling_eV": 2.06, "r²SCAN_gap_with_the_coupling_eV": 2.03, "valence_top_at": "near k = (0.22, 1, 0.24)", "conduction_bottom_at": "near k = (0.47, 0, −0.14)", "valence_spin_splitting_meV": 0, "valence_spin_splitting_coefficient_α_eV_Å": 0, "conduction_spin_splitting_meV": 0, "conduction_spin_splitting_coefficient_α_eV_Å": 0}, "ground_state": {"method": "r²SCAN+rVV10", "program": "dft", "energy_above_hull_meV_per_atom": 52, "magnetic_order": "none"}, "notes_on_the_results": {"notes": ["Without the coupling, neither edge is a threefold level that lies clear of the other bands, so no split-off energy is given."]}, "run_times": {"this_property": ["r²SCAN single point, 2 runs (10 atoms): 10 s (36 k-points) and 17 s (160 k-points) on 4 vCPUs (Intel Xeon).", "r²SCAN single point with band energies, 2 runs (10 atoms, 36 k-points): 7 s (bands at 105 k-points) and 13 s (bands at 109 k-points) on 16 vCPUs.", "r²SCAN single point with band energies (10 atoms, 36 k-points, bands at 34 k-points): 19 s on 4 vCPUs (Intel Xeon).", "r²SCAN+SOC single point with band energies (10 atoms, 36 k-points, with a search for the band edges over many further k-points): 10 s on 16 vCPUs (AMD EPYC).", "Together these used 11 vCPU-minutes."]}}